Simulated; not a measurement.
{"series": "Permittivity and gap: rock-salt MgO with n times 1 Be for Mg, with its cations in a quasi-random order, stress-free", "what_changes": "the share", "about": "These values are gathered from the members' own records, and the series may have further members that aren't given here. A pair of members is compared in the methods that have both. The methods disagree on it if two put it in opposite orders, each by more than any stated margin, and it's otherwise too close to tell if one is within that margin. Signs are counted likewise. A percentage is null where the mean size is within the margin. Agreement between methods doesn't show that they're right.", "quantities": [{"quantity": "1000 over the mean static permittivity", "methods_and_checks": [{"for": ["n = 0"], "about": "DFT in VASP at 0 K, in small ordered cells, from structures that the learned potential PET-MAD proposed. Each functional has its own relaxations. Of the checks against measurements that bear on such cells, r²SCAN+rVV10 passed 2 and missed none, as the members' records say. Measured films of about Mg₁₃Be₃O₁₆ have a permittivity of 18 (Lee and others), nearly twice MgO's, which this method misses: r²SCAN+rVV10 gives about 9.6, against MgO's 9.5."}, {"for": ["n = 1 in 16 formula units, Mg₁₅BeO₁₆", "n = 2 in 16 formula units, Mg₁₄Be₂O₁₆", "n = 3 in 16 formula units, Mg₁₃Be₃O₁₆", "n = 4 in 16 formula units, Mg₁₂Be₄O₁₆", "n = 5 in 16 formula units, Mg₁₁Be₅O₁₆", "n = 6 in 16 formula units, Mg₁₀Be₆O₁₆", "n = 8 in 16 formula units, Mg₈Be₈O₁₆"], "about": "DFT in VASP at 0 K, in small ordered cells, from structures that the learned potential PET-MAD proposed. Each functional has its own relaxations. Of the checks against measurements that bear on such cells, r²SCAN+rVV10 passed 2 and missed 1, as the members' records say. It missed the check of changes with doping and alloying. A doped cell is one arrangement in one shape of cell, either of which can decide the sign of a change. Measured films of about Mg₁₃Be₃O₁₆ have a permittivity of 18 (Lee and others), nearly twice MgO's, which this method misses: r²SCAN+rVV10 gives about 9.6, against MgO's 9.5."}], "members": [{"member": "n = 0", "r²SCAN+rVV10": 105.7, "PBEsol": 99.1, "LDA": 106.3}, {"member": "n = 1 in 16 formula units, Mg₁₅BeO₁₆", "note": "By formal charges, its ions' shifts give a polarisation in µC/cm² of 11.3 in r²SCAN+rVV10, 11 in PBEsol and 10.5 in the LDA.", "r²SCAN+rVV10": 102.0, "PBEsol": 95.5, "LDA": 100.4}, {"member": "n = 2 in 16 formula units, Mg₁₄Be₂O₁₆", "note": "By formal charges, its ions' shifts give a polarisation in µC/cm² of 19.7 in r²SCAN+rVV10, 19.2 in PBEsol and 18.8 in the LDA.", "r²SCAN+rVV10": 103.1, "PBEsol": 96.7, "LDA": 101.5}, {"member": "n = 3 in 16 formula units, Mg₁₃Be₃O₁₆", "note": "By formal charges, its ions' shifts give a polarisation in µC/cm² of 23 in r²SCAN+rVV10, 22.5 in PBEsol and 22.1 in the LDA.", "r²SCAN+rVV10": 104.3, "PBEsol": 97.8, "LDA": 101.6}, {"member": "n = 4 in 16 formula units, Mg₁₂Be₄O₁₆", "note": "As the cell repeats, its added Be atoms form endless rows of sites under 4 Å apart. By formal charges, its ions' shifts give a polarisation in µC/cm² of 51.8 in r²SCAN+rVV10, 50.6 in PBEsol and 49.7 in the LDA.", "r²SCAN+rVV10": 104.1, "PBEsol": 97.7, "LDA": 102.0}, {"member": "n = 5 in 16 formula units, Mg₁₁Be₅O₁₆", "note": "As the cell repeats, its added Be atoms form endless sheets of sites under 4 Å apart. By formal charges, its ions' shifts give a polarisation in µC/cm² of 58.6 in r²SCAN+rVV10, 58.4 in PBEsol and 57.5 in the LDA.", "r²SCAN+rVV10": 88.1, "PBEsol": 87.5, "LDA": 91.7}, {"member": "n = 6 in 16 formula units, Mg₁₀Be₆O₁₆", "note": "As the cell repeats, its added Be atoms form an endless network of sites under 4 Å apart. By formal charges, its ions' shifts give a polarisation in µC/cm² of 18.1 in r²SCAN+rVV10, 18.8 in PBEsol and 17.6 in the LDA. Its own record lists a doubt.", "r²SCAN+rVV10": 99.2, "PBEsol": 96.8, "LDA": 104.1}, {"member": "n = 8 in 16 formula units, Mg₈Be₈O₁₆", "note": "As the cell repeats, its added Be atoms form an endless network of sites under 4 Å apart. By formal charges, its ions' shifts give a polarisation in µC/cm² of 40.5 in r²SCAN+rVV10, 40.6 in PBEsol and 41.1 in the LDA. Its own record lists a doubt.", "r²SCAN+rVV10": 111.7, "PBEsol": 106.8, "LDA": 110.1}], "agreement": {"margin": 0.8, "all methods": {"on_each_member's_sign": {"agree": 8, "disagree": 0}, "on_each_pair's_order": {"agree": 21, "disagree": 4, "too_close_to_tell": 3}}, "PBEsol against r²SCAN+rVV10": {"on_each_member's_sign": {"agree": 8, "disagree": 0}, "on_each_pair's_order": {"agree": 25, "disagree": 1, "too_close_to_tell": 2}, "mean_difference": -5.04, "mean_absolute_difference_as_percent_of_the_mean_size": 4.9, "mean_absolute_difference_in_changes_between_members_as_percent_of_their_mean_size": 32.7}, "LDA against r²SCAN+rVV10": {"on_each_member's_sign": {"agree": 8, "disagree": 0}, "on_each_pair's_order": {"agree": 21, "disagree": 4, "too_close_to_tell": 3}, "mean_difference": -0.0625, "mean_absolute_difference_as_percent_of_the_mean_size": 2.3, "mean_absolute_difference_in_changes_between_members_as_percent_of_their_mean_size": 42.9}}}, {"quantity": "the permittivity between fields of ±1 MV/cm along the most polarisable axis", "methods_and_checks": [{"for": ["n = 0"], "about": "DFT in VASP at 0 K, in small ordered cells, from structures that the learned potential PET-MAD proposed. Each functional has its own relaxations. For such cells it has no check against measurements."}, {"for": ["n = 1 in 16 formula units, Mg₁₅BeO₁₆", "n = 2 in 16 formula units, Mg₁₄Be₂O₁₆", "n = 3 in 16 formula units, Mg₁₃Be₃O₁₆", "n = 4 in 16 formula units, Mg₁₂Be₄O₁₆", "n = 5 in 16 formula units, Mg₁₁Be₅O₁₆", "n = 6 in 16 formula units, Mg₁₀Be₆O₁₆", "n = 8 in 16 formula units, Mg₈Be₈O₁₆"], "about": "DFT in VASP at 0 K, in small ordered cells, from structures that the learned potential PET-MAD proposed. Each functional has its own relaxations. For such cells it has no check against measurements. A doped cell is one arrangement in one shape of cell, either of which can decide the sign of a change."}], "members": [{"member": "n = 0", "r²SCAN+rVV10": 9.47, "PBEsol": 10.1, "LDA": 9.4}, {"member": "n = 1 in 16 formula units, Mg₁₅BeO₁₆", "r²SCAN+rVV10": 9.8, "PBEsol": 10.5, "LDA": 9.95}, {"member": "n = 2 in 16 formula units, Mg₁₄Be₂O₁₆", "r²SCAN+rVV10": 10.2, "PBEsol": 10.9, "LDA": 10.4}, {"member": "n = 3 in 16 formula units, Mg₁₃Be₃O₁₆", "r²SCAN+rVV10": 10.2, "PBEsol": 10.8, "LDA": 10.4}, {"member": "n = 4 in 16 formula units, Mg₁₂Be₄O₁₆", "note": "As the cell repeats, its added Be atoms form endless rows of sites under 4 Å apart.", "r²SCAN+rVV10": 9.95, "PBEsol": 10.6, "LDA": 10.0}, {"member": "n = 5 in 16 formula units, Mg₁₁Be₅O₁₆", "note": "As the cell repeats, its added Be atoms form endless sheets of sites under 4 Å apart.", "r²SCAN+rVV10": 14.0, "PBEsol": 12.7, "LDA": 12.8}, {"member": "n = 6 in 16 formula units, Mg₁₀Be₆O₁₆", "note": "As the cell repeats, its added Be atoms form an endless network of sites under 4 Å apart. Its own record lists a doubt.", "r²SCAN+rVV10": 15.6, "PBEsol": 16.6, "LDA": 14.6}, {"member": "n = 8 in 16 formula units, Mg₈Be₈O₁₆", "note": "As the cell repeats, its added Be atoms form an endless network of sites under 4 Å apart. Its own record lists a doubt.", "r²SCAN+rVV10": 9.4, "PBEsol": 9.75, "LDA": 9.47}], "agreement": {"margin": 0.4, "all methods": {"on_each_member's_sign": {"agree": 8, "disagree": 0}, "on_each_pair's_order": {"agree": 19, "disagree": 0, "too_close_to_tell": 9}}, "PBEsol against r²SCAN+rVV10": {"on_each_member's_sign": {"agree": 8, "disagree": 0}, "on_each_pair's_order": {"agree": 19, "disagree": 0, "too_close_to_tell": 9}, "mean_difference": 0.416, "mean_absolute_difference_as_percent_of_the_mean_size": 6.7, "mean_absolute_difference_in_changes_between_members_as_percent_of_their_mean_size": 26.9}, "LDA against r²SCAN+rVV10": {"on_each_member's_sign": {"agree": 8, "disagree": 0}, "on_each_pair's_order": {"agree": 19, "disagree": 0, "too_close_to_tell": 9}, "mean_difference": -0.2, "mean_absolute_difference_as_percent_of_the_mean_size": 3.3, "mean_absolute_difference_in_changes_between_members_as_percent_of_their_mean_size": 24.4}}}, {"quantity": "the gap, in eV", "methods_and_checks": [{"for": ["n = 0"], "about": "DFT in VASP at 0 K, in small ordered cells, from structures that the learned potential PET-MAD proposed. Each functional has its own relaxations, but for the hybrids and any G₀W₀, which are on the r²SCAN+rVV10 structures. Of the checks against measurements that bear on such cells, HSE06 passed 1 and missed none, as the members' records say."}, {"for": ["n = 1 in 16 formula units, Mg₁₅BeO₁₆", "n = 2 in 16 formula units, Mg₁₄Be₂O₁₆", "n = 3 in 16 formula units, Mg₁₃Be₃O₁₆", "n = 4 in 16 formula units, Mg₁₂Be₄O₁₆", "n = 5 in 16 formula units, Mg₁₁Be₅O₁₆", "n = 6 in 16 formula units, Mg₁₀Be₆O₁₆", "n = 8 in 16 formula units, Mg₈Be₈O₁₆"], "about": "DFT in VASP at 0 K, in small ordered cells, from structures that the learned potential PET-MAD proposed. Each functional has its own relaxations, but for the hybrids and any G₀W₀, which are on the r²SCAN+rVV10 structures. Of the checks against measurements that bear on such cells, HSE06 passed 1 and missed none, as the members' records say. A doped cell is one arrangement in one shape of cell, either of which can decide the sign of a change."}], "members": [{"member": "n = 0", "r²SCAN+rVV10": 5.75, "PBEsol": 4.65, "LDA": 5.04, "HSE06": 6.66, "dielectric-dependent hybrid": 8.11, "G₀W₀": 7.8}, {"member": "n = 1 in 16 formula units, Mg₁₅BeO₁₆", "r²SCAN+rVV10": 5.59, "PBEsol": 4.53, "LDA": 4.93, "HSE06": 6.52, "dielectric-dependent hybrid": 7.93}, {"member": "n = 2 in 16 formula units, Mg₁₄Be₂O₁₆", "r²SCAN+rVV10": 5.5, "PBEsol": 4.46, "LDA": 4.85, "HSE06": 6.44, "dielectric-dependent hybrid": 7.84}, {"member": "n = 3 in 16 formula units, Mg₁₃Be₃O₁₆", "r²SCAN+rVV10": 5.29, "PBEsol": 4.3, "LDA": 4.68, "HSE06": 6.24, "dielectric-dependent hybrid": 7.64}, {"member": "n = 4 in 16 formula units, Mg₁₂Be₄O₁₆", "note": "As the cell repeats, its added Be atoms form endless rows of sites under 4 Å apart.", "r²SCAN+rVV10": 5.51, "PBEsol": 4.5, "LDA": 4.85, "HSE06": 6.49, "dielectric-dependent hybrid": 7.9}, {"member": "n = 5 in 16 formula units, Mg₁₁Be₅O₁₆", "note": "As the cell repeats, its added Be atoms form endless sheets of sites under 4 Å apart.", "r²SCAN+rVV10": 5.6, "PBEsol": 4.59, "LDA": 4.94, "HSE06": 6.59, "dielectric-dependent hybrid": 8.02}, {"member": "n = 6 in 16 formula units, Mg₁₀Be₆O₁₆", "note": "As the cell repeats, its added Be atoms form an endless network of sites under 4 Å apart. Its own record lists a doubt.", "r²SCAN+rVV10": 4.36, "PBEsol": 3.54, "LDA": 3.75, "HSE06": 5.42, "dielectric-dependent hybrid": 6.92}, {"member": "n = 8 in 16 formula units, Mg₈Be₈O₁₆", "note": "As the cell repeats, its added Be atoms form an endless network of sites under 4 Å apart. Its own record lists a doubt.", "r²SCAN+rVV10": 5.13, "PBEsol": 4.3, "LDA": 4.52, "HSE06": 6.22, "dielectric-dependent hybrid": 7.71}], "agreement": {"margin": 0.02, "all methods": {"on_each_member's_sign": {"agree": 8, "disagree": 0}, "on_each_pair's_order": {"agree": 25, "disagree": 1, "too_close_to_tell": 2}}, "PBEsol against r²SCAN+rVV10": {"on_each_member's_sign": {"agree": 8, "disagree": 0}, "on_each_pair's_order": {"agree": 25, "disagree": 0, "too_close_to_tell": 3}, "mean_difference": -0.982, "mean_absolute_difference_as_percent_of_the_mean_size": 18.4, "mean_absolute_difference_in_changes_between_members_as_percent_of_their_mean_size": 25.1}, "LDA against r²SCAN+rVV10": {"on_each_member's_sign": {"agree": 8, "disagree": 0}, "on_each_pair's_order": {"agree": 26, "disagree": 0, "too_close_to_tell": 2}, "mean_difference": -0.646, "mean_absolute_difference_as_percent_of_the_mean_size": 12.1, "mean_absolute_difference_in_changes_between_members_as_percent_of_their_mean_size": 8.5}, "HSE06 against r²SCAN+rVV10": {"on_each_member's_sign": {"agree": 8, "disagree": 0}, "on_each_pair's_order": {"agree": 25, "disagree": 0, "too_close_to_tell": 3}, "mean_difference": 0.981, "mean_absolute_difference_as_percent_of_the_mean_size": 18.4, "mean_absolute_difference_in_changes_between_members_as_percent_of_their_mean_size": 16.1}, "dielectric-dependent hybrid against r²SCAN+rVV10": {"on_each_member's_sign": {"agree": 8, "disagree": 0}, "on_each_pair's_order": {"agree": 25, "disagree": 1, "too_close_to_tell": 2}, "mean_difference": 2.42, "mean_absolute_difference_as_percent_of_the_mean_size": 45.3, "mean_absolute_difference_in_changes_between_members_as_percent_of_their_mean_size": 23.2}}}]}